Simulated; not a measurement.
{"formula": "Tl3NbO4", "space_group": "Imm2", "property": "refractive index and optical absorption", "method": {"name": "r²SCAN by independent particles, moved to HSE06's gap, without excitons, local fields, phonons or spin–orbit coupling", "program": "dft", "known_error": "In our tests on 54 crystals with direct gaps over 1.2 eV, it missed the refractive index measured below the gap by 3% on average, while Abbe numbers were about a quarter too high, and absorption near the edge was often only half the measured."}, "notes": ["The onsets share the error of HSE06's gap. In our tests on 25 oxides of early transition metals to which it gave 2 to 4 eV, HSE06 missed the measured gap, mostly an edge of absorption, by 0.4 eV on average, and was usually too wide.", "Coordinates of k are in the reciprocal axes of the conventional cell.", "The remaining notes are on the crystal's structure and ground state.", "The gap in r²SCAN is typically 20 to 30% too narrow, by our tests.", "With spin–orbit coupling a gap in r²SCAN is usually too narrow, so it needn't be nearer the real one than the gap without."], "caution": "Some of these results are doubtful; see the notes after them.", "values": {"refractive_index_at_long_wavelengths": 2.19, "electronic_permittivity": 4.79, "refractive_index_at_589_nm": 2.29, "refractive_index_at_589_nm_by_polarisation": {"along a": 2.29, "along b": 2.3, "along c": 2.27}, "birefringence_at_long_wavelengths": 0.025, "birefringence_at_589_nm": 0.037, "abbe_number": 16, "onset_of_direct_absorption_at_1_per_μm_eV": 3.82, "onset_above_band_gap_eV": 0.47, "onset_of_direct_absorption_at_10_per_μm_eV": 3.92, "direct_absorption_at_589_nm_per_μm": 0, "efficiency_of_an_ideal_solar_cell_0.5_μm_thick_by_direct_absorption_percent": 0.2}, "structure": {"cell": {"a": 6.18, "b": 8.409, "c": 6.594}, "sites": [["Tl", "2a", 0, 0, 0], ["Tl", "4d", 0, 0.2308, 0.4632], ["Nb", "2b", 0, 0.5, 0.9524], ["O", "4c", 0.2437, 0, 0.3023], ["O", "4d", 0, 0.3197, 0.1105]], "relaxed_in": "r²SCAN", "starting_structure": "a calculated one, made by putting other elements into a structure from the Materials Project or the Crystallography Open Database and relaxing it with the learned potential PET-OMat"}, "ground_state": {"method": "r²SCAN", "program": "dft", "energy_above_hull_meV_per_atom": 0, "magnetic_order": "none"}, "notes_on_the_results": {"notes": ["Every transition is moved up by 0.55 eV, which makes the least direct gap 3.82 eV, as in HSE06. The band gap in HSE06 is 3.35 eV, and without phonons nothing is absorbed between the two.", "The transition across r²SCAN's least direct gap, at a point near k = (0.5, 0.5, 0.28), is allowed: its Kane energy 2|p|²/m is 1.15 eV, as a mean over polarisations (2.6 along a, 0.83 along b and 0.00 along c).", "The polarisations' onsets lie close together: their spread, from where one reaches 1 per μm to where all do, is 0.06 eV.", "Up to 11 eV, the mean ε₂, smoothed by 0.1 eV, has peaks of 5.9 at 5.3 eV, 6.9 at 6.3 eV and 6.7 at 7.1 eV.", "Spin–orbit coupling, which is left out, narrows the least direct gap by 0.13 eV, and may move the onsets by as much."]}, "run_times": {"this_property": ["HSE06 single point with band energies (8 atoms, 4×4×4 k-mesh, bands at 3 k-points): 10 s on 16 vCPUs (AMD EPYC 9R45).", "r²SCAN single point with independent-particle optics (8 atoms, 108 k-points, 76 bands, k·p interpolation between the k-points): 31 s on 4 vCPUs (Intel Xeon).", "r²SCAN single point with independent-particle optics (8 atoms, 108 k-points, 1 k-point for the optics, 21 empty bands): 10 s on 4 vCPUs (Intel Xeon).", "Together these used 5.4 vCPU-minutes."]}}